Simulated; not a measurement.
{"formula": "CeAgSn", "space_group": "P6_3mc", "property": "altermagnetism and spin splitting", "method": {"name": "r²SCAN", "program": "dft", "known_error": "Its classing of a given order agreed with a second analysis for all 137 antiferromagnets in our tests, so it is as sure as the calculated order and structure."}, "notes": ["These values belong to the calculated collinear order, which may well not be the real one, and another order would have others.", "The values leave out spin–orbit coupling.", "The remaining notes are on the crystal's structure and ground state.", "r²SCAN leaves the 4f electron of trivalent Ce at the Fermi level, which can make an insulator a metal. A partly filled 4f shell has several states in r²SCAN, and a calculation can end in one that is up to 0.1 eV per atom above the lowest.", "r²SCAN can give a metal moments that are too large, or that the real one lacks, and can choose the wrong order."], "caution": "The crystal's structure or ground state is in some doubt; see the notes after the results.", "structure": {"cell": {"a": 4.806, "c": 7.764}, "sites": [["Ce", "2a", 0, 0, 0], ["Ag", "2b", "1/3", "2/3", 0.2007], ["Sn", "2b", "1/3", "2/3", 0.7803]], "relaxed_in": "r²SCAN", "starting_structure": "a calculated one from the Materials Project"}, "values": {"is_altermagnet": false, "largest_spin_moment_within_a_sphere_μB": 1.06, "best_other_order_less_best_altermagnet_meV_per_magnetic_atom": -16}, "ground_state": {"method": "r²SCAN", "program": "dft", "energy_above_hull_meV_per_atom": 0, "magnetic_order": "antiferromagnetic"}, "notes_on_the_results": {"notes": ["In the calculated order, spins are parallel out to 3.88 Å, and opposed in 2/3 of the Ce–Ce pairs at 4.81 Å and in 2/3 at 6.18 Å. The real crystal's pattern can be another.", "It isn't an altermagnet, since a translation takes one spin's atoms to the other's, which makes the two spins' bands the same at every k-point. Of the orders that were searched, the best altermagnet lies 16 meV per Ce higher. That compares the best order of each sort on the structure and k-points of the search's rougher runs, and so leaves out what each gains by relaxing.", "The remaining notes are on the crystal's structure and ground state.", "Learned potentials relaxed some other structures of this formula and put them higher, and DFT didn't calculate them, so one may still be lower."]}}